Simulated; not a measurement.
{"title": "Diffusion of B through WSi₂, as an interstitial", "series": ["B in silicides, between the sites", "Light impurities in WSi₂, between the sites"], "method": "Plane-wave PAW DFT in VASP 6.6.1, in a neutral periodic cell of the ideal crystal, of fixed size, with no spin–orbit coupling. The supercells have no spin, though PBEsol tested the guest's main structures for a moment. The learned potentials PET-OMat-S 1.0 and PET-MAD-S 1.6 proposed structures and shaped the optimiser's steps, and give none of the values. r²SCAN relaxed them with quicker settings: a coarse 2×2×2 k-mesh, a smearing of 0.2 eV, a cutoff of 400 eV, and softer PAW datasets, some with fewer semicore shells. Those also gave the guest's force constants, by central differences with the host held still. Its final energies are single points at 500 eV, with the recommended or harder datasets, on a 4×4×4 mesh in the coarse mesh's density (Harris's energy), extrapolated from a smearing of 0.1 eV to none. For those each structure was given any symmetry that it had within 0.1 Å, and stretched to those datasets' lattice, which was relaxed at 800 eV. r²SCAN+rVV10, PBEsol and RPBE gave single points at those structures on the coarse mesh, stretched to each one's own lattice (for r²SCAN+rVV10 only to first order, by the pressure), and take r²SCAN's correction for the mesh and its force constants. Each relaxed its own gases and elements.", "search": "Between them the potentials found 10 forms and tried 49 paths. r²SCAN's runs on those that could matter numbered 10 for single points, 1 for relaxations and 2 for searches for saddles. Each new saddle that converged was followed down to its ends. Twenty random cases were searched again, harder and from another seed but with the same potentials. They gave no path that was over 0.02 eV (1%) lower. The guest may push out a host atom that stays near, but the crystal has no other defect. In a real film, grain boundaries are often much faster than the lattice.", "definitions": "A migration barrier is the highest saddle of the lowest path found on which the guest can travel without end in those directions, over its lowest form. Directions are on the conventional cell's three axes. The diffusivity is a lone interstitial's, from harmonic transition-state theory for each hop found, summed over the crystal's network of them. It counts only the guest's own vibrations, and leaves out the host's, tunnelling, recrossing, expansion, melting and changes of phase. The theory fails where a barrier is under a few kT, and an error of 0.1 eV is 0.75 decades at 400 °C. The activation energy and D₀ are those of the tangent to ln D against 1/kT. The permeability is the interstitials' steady flux times a film's thickness, with 1 bar of each named gas on one side and no guest on the other. It assumes a dilute solution, surfaces in equilibrium with the gases, and that no compound of the guest forms, so under a reactive gas it's only a coefficient, to be scaled down to the guest's real activity. A relaxation volume is the defect's swelling of the crystal at a fixed shape: the rise in the cell's pressure times its volume, over the bulk modulus for an even scaling of the perfect crystal. A free crystal's can differ much where the crystal is anisotropic or its atoms shift under pressure, and a small one even in sign. The strain energy is roughly what the even swelling would release, and hasn't been taken off.", "known_errors": "The main method was set against measurements of B, C, N or O in compounds: 1 of its activation energies was off by 8% (0.17 eV too high). That had too few cases for a verdict. Any other quantity here is unchecked. In tests, a still finer mesh moved barriers by up to 0.04 eV (3%) in eight cases, harder datasets at 600 eV by up to 0.01 eV (1%) in six, and a self-consistent density by as much in five. The fine mesh's own correction can be 0.2 eV (about 10%), so the path that the coarse one chose may not be quite the lowest. The cell's size wasn't tested. Relaxation volumes come from the coarse mesh, and were up to 12% off for five interstitials, and probably about 20% for copper's vacancy, though one doubtful test gave 50%. A hop that seemed to lie well under the highest had only one single point, which can miss its top.", "doubts": ["Some of these results are doubtful; see the notes after them."], "host": {"name": "WSi₂", "structure": "tetragonal MoSi₂ type", "space_group": "I4/mmm (139)", "r²SCAN lattice constants, Å": [3.213, 3.213, 7.805], "r²SCAN bulk modulus, under a uniform stretch with no relaxation, GPa": 238, "supercell": "192 sites, about 15 Å or more from their images", "formation energy, eV per atom": {"r²SCAN": -0.3, "r²SCAN+rVV10": -0.33, "PBEsol": -0.45, "RPBE": -0.31}, "r²SCAN mean Bader charges, e": {"W": 0.08, "Si": -0.04}}, "traps": "In r²SCAN, the Si vacancy binds this guest by 3.23 eV. In r²SCAN, the W vacancy binds this guest by 0.82 eV. With vacancies in equilibrium, r²SCAN has at most about 10^-11 of the guests as interstitials at 400 °C. So a measured diffusivity would be that much lower, unless the guest moves faster with vacancies, which wasn't calculated. Such traps lower the effective diffusivity, but not the steady permeation by interstitials.", "values": {"migration barrier along [0 0 1], eV": {"static": {"r²SCAN": 2.05, "r²SCAN+rVV10": 2.08, "PBEsol": 1.77, "RPBE": 1.62}, "with zero-point energies": {"r²SCAN": 2.02, "r²SCAN+rVV10": 2.05, "PBEsol": 1.74, "RPBE": 1.59}}, "migration barrier in all three dimensions, eV": {"static": {"r²SCAN": 2.42, "r²SCAN+rVV10": 2.46, "PBEsol": 2.25, "RPBE": 2.05}, "with zero-point energies": {"r²SCAN": 2.4, "r²SCAN+rVV10": 2.44, "PBEsol": 2.22, "RPBE": 2.03}}, "agreement": "r²SCAN, r²SCAN+rVV10, PBEsol and RPBE put the lowest static barrier from 1.62 to 2.08 eV, a spread of 22% of r²SCAN's value.", "diffusivity in the fastest direction": {"direction, in r²SCAN at 400 °C": "along [0 0 1]", "log₁₀ D, with D in m²/s": {"100 °C": {"r²SCAN": -33.6, "r²SCAN+rVV10": -34.0, "PBEsol": -29.8, "RPBE": -27.8}, "400 °C": {"r²SCAN": -21.3, "r²SCAN+rVV10": -21.5, "PBEsol": -19.2, "RPBE": -18.1}, "800 °C": {"r²SCAN": -15.6, "r²SCAN+rVV10": -15.7, "PBEsol": -14.3, "RPBE": -13.6}}, "activation energy at 400 °C, eV": {"r²SCAN": 2.05, "r²SCAN+rVV10": 2.08, "PBEsol": 1.76, "RPBE": 1.62}, "log₁₀ D₀ at 400 °C, with D₀ in m²/s": {"r²SCAN": -6.0, "r²SCAN+rVV10": -6.0, "PBEsol": -6.0, "RPBE": -6.0}}, "diffusivity in the slowest direction": {"direction, in r²SCAN at 400 °C": "within the (0 0 1) plane", "log₁₀ D, with D in m²/s": {"100 °C": {"r²SCAN": -38.8, "r²SCAN+rVV10": -39.4, "PBEsol": -36.5, "RPBE": -33.9}, "400 °C": {"r²SCAN": -24.3, "r²SCAN+rVV10": -24.6, "PBEsol": -23.0, "RPBE": -21.5}, "800 °C": {"r²SCAN": -17.5, "r²SCAN+rVV10": -17.7, "PBEsol": -16.7, "RPBE": -15.8}}, "activation energy at 400 °C, eV": {"r²SCAN": 2.42, "r²SCAN+rVV10": 2.46, "PBEsol": 2.25, "RPBE": 2.05}, "log₁₀ D₀ at 400 °C, with D₀ in m²/s": {"r²SCAN": -6.2, "r²SCAN+rVV10": -6.2, "PBEsol": -6.2, "RPBE": -6.2}}, "log₁₀ of the permeability in the fastest direction, in atoms m⁻¹ s⁻¹": {"under B₂H₆ and H₂": {"100 °C": {"r²SCAN": -36.1, "r²SCAN+rVV10": -35.4, "PBEsol": -31.6, "RPBE": -30.1}, "400 °C": {"r²SCAN": -7.6, "r²SCAN+rVV10": -7.2, "PBEsol": -5.1, "RPBE": -4.3}, "800 °C": {"r²SCAN": 5.7, "r²SCAN+rVV10": 6.0, "PBEsol": 7.2, "RPBE": 7.8}}}}, "the lowest form, in r²SCAN": {"form": "The guest lies 1.74 Å from the nearest site, which is one of Si.", "guest's nearest atoms' distances, Å": {"Si": [1.99, 1.99, 1.99, 1.99], "W": [2.48, 2.48, 2.48, 2.48]}, "guest's Bader charge, e": -2.17, "guest's Bader volume, Å³": 11.7, "quanta of the guest's vibrations, meV": [60, 86, 86], "relaxation volume, Å³": 6.5, "strain energy of the fixed cell, eV": 0.01, "atoms around the guest (x y z from it, Å)": "Si 0.00 -1.87 -0.71; Si 0.00 1.87 -0.71; Si 1.87 0.00 0.71; Si -1.87 0.00 0.71; W 0.00 -1.58 1.91; W 0.00 1.58 1.91; W 1.58 0.00 -1.91; W -1.58 0.00 -1.91"}, "the highest saddle for travel along [0 0 1], in r²SCAN": {"on a hop in which": "the guest moves 1.92 Å", "form": "The guest lies 1.67 Å from the nearest site, which is one of Si.", "guest's nearest atoms' distances, Å": {"Si": [1.95, 1.95, 2.46, 2.46], "W": [2.06, 2.06]}, "guest's Bader charge, e": -1.53, "guest's Bader volume, Å³": 10.2, "quanta of the guest's vibrations across the path, meV": [86, 90], "relaxation volume, Å³": 12.1, "strain energy of the fixed cell, eV": 0.04, "atoms around the guest (x y z from it, Å)": "Si 0.00 -1.88 0.51; Si 0.00 1.88 0.51; W 1.87 0.00 -0.86; W -1.87 0.00 -0.86; Si 1.67 0.00 1.80; Si -1.67 0.00 1.80; Si 0.00 -1.55 -2.08; Si 0.00 1.55 -2.08; W 0.00 -1.61 3.06; W 0.00 1.61 3.06"}, "the highest saddle for travel in all three dimensions, in r²SCAN": {"on a hop in which": "the guest moves 2.39 Å", "form": "The guest lies 0.95 Å from the nearest site, which is one of Si. Site with no atom of its own within 0.7 Å: Si (1.0 Å from the guest). An atom of Si (1.8 Å from the guest) lies off the sites, or shares one.", "guest's nearest atoms' distances, Å": {"Si": [1.79, 2.12], "W": [2.08, 2.08]}, "guest's Bader charge, e": -1.23, "guest's Bader volume, Å³": 9.8, "quanta of the guest's vibrations across the path, meV": [67, 115], "relaxation volume, Å³": 12.9, "strain energy of the fixed cell, eV": 0.05, "atoms around the guest (x y z from it, Å)": "Si 0.00 -1.46 1.03; W 1.69 0.97 -0.74; W -1.69 0.97 -0.74; Si 0.00 -0.70 -2.00; Si 0.00 2.52 0.61; Si 1.60 0.87 1.94; Si -1.60 0.87 1.94; W 1.63 -2.33 -0.67; W -1.63 -2.33 -0.67; Si 0.00 2.55 -2.01; Si 3.21 -0.69 0.62; Si -3.21 -0.69 0.62; W 0.00 -0.77 3.33"}, "path": {"about": "These hops can be repeated without end, with any steps between forms that differ by under 0.35 Å, which are taken to have no barrier and aren't listed. Energies here are r²SCAN's with the quicker settings, which can be 0.1 eV or more off, over form A, which is the lowest. A form with no energy wasn't fully relaxed in DFT, and its shape may be a learned potential's.", "forms": {"A": {"energy, eV": 0.0, "form": "The guest lies 1.74 Å from the nearest site, which is one of Si.", "guest's nearest atoms' distances, Å": {"Si": [1.99, 1.99, 1.99, 1.99], "W": [2.48, 2.48, 2.48, 2.48]}}, "B": {"energy, eV": null, "form": "The guest lies 1.61 Å from the nearest site, which is one of W.", "guest's nearest atoms' distances, Å": {"W": [1.93, 1.94], "Si": [2.1, 2.11, 2.12, 2.12]}}}, "hops": [{"from": "A", "to": "B", "in which": "the guest moves 1.92 Å", "top, eV": 2.06}, {"from": "B", "to": "A", "in which": "the guest moves 1.92 Å", "top, eV": 2.06}]}, "notes_on_the_results": {"doubts": ["Vacancies' energies converge slowly with the cell's size in MoSi₂ and WSi₂. "]}, "run_times": ["a perfect crystal, relaxed in r²SCAN in VASP, 5 runs (1 to 12 atoms): 74 to 657 s each on 32 vCPUs (AMD EPYC, Intel Xeon).", "a perfect crystal, relaxed in PBEsol in VASP, 4 runs (1 to 12 atoms): 35 to 256 s each on 32 vCPUs (AMD EPYC, Intel Xeon).", "a perfect crystal, relaxed in RPBE in VASP, 4 runs (1 to 12 atoms): 33 to 394 s each on 32 vCPUs (AMD EPYC, Intel Xeon).", "a perfect crystal, relaxed in r²SCAN+rVV10 in VASP, 4 runs (1 to 12 atoms): 73 to 430 s each on 32 vCPUs (AMD EPYC, Intel Xeon).", "a reference gas, relaxed in r²SCAN in VASP, with its vibrations, 2 runs (2 to 8 atoms): 197 to 926 s each on 16 vCPUs (AMD EPYC).", "a reference gas, relaxed in PBEsol in VASP, with its vibrations, 2 runs (2 to 8 atoms): 195 to 347 s each on 16 vCPUs (AMD EPYC).", "a reference gas, relaxed in RPBE in VASP, with its vibrations, 2 runs (2 to 8 atoms): 90 to 338 s each on 16 vCPUs (AMD EPYC).", "a reference gas, relaxed in r²SCAN+rVV10 in VASP, with its vibrations, 2 runs (2 to 8 atoms): 550 to 2,376 s each on 16 vCPUs (AMD EPYC).", "single points in r²SCAN and r²SCAN+rVV10 in VASP, with Bader charges by critic2, and r²SCAN's levels on the fine mesh, 4 runs (192 to 193 atoms): 6,488 to 7,653 s each on 32 vCPUs (AMD EPYC, Intel Xeon).", "a PBEsol single point in VASP, on the coarse mesh, 4 runs (192 to 193 atoms): 1,575 to 2,474 s each on 16 vCPUs (AMD EPYC, Intel Xeon).", "a RPBE single point in VASP, on the coarse mesh, 4 runs (192 to 193 atoms): 1,766 to 2,993 s each on 16 vCPUs (AMD EPYC, Intel Xeon).", "a search for forms and paths with the learned potential PET-OMat-S 1.0, which only proposes structures (193 atoms): 730 s on 8 vCPUs (AMD EPYC).", "a search for forms and paths with the learned potential PET-MAD-S 1.6, which only proposes structures (193 atoms): 2,230 s on 8 vCPUs (AMD EPYC).", "the choice of the next runs, with any further paths from the learned potential PET-OMat-S 1.0, 4 runs: 1 to 3 s each on 4 vCPUs (AMD EPYC).", "a r²SCAN single point in VASP, to screen a proposed structure, 10 runs (193 atoms): 1,550 to 2,688 s each on 16 vCPUs (AMD EPYC, Intel Xeon).", "a r²SCAN relaxation in VASP, with the guest's force constants (193 atoms): 4,977 s on 32 vCPUs (AMD EPYC).", "a r²SCAN search for a saddle in VASP, with the guest's force constants and a descent to its ends, 2 runs (193 atoms): 9,239 to 21,668 s each on 32 vCPUs (AMD EPYC).", "PBEsol single points in VASP, with and without spin, 2 runs (193 atoms): 3,851 to 5,608 s each on 16 vCPUs (AMD EPYC)."]}